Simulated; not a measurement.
{"formula": "TlCuSe2", "space_group": "I-42d", "property": "each d shell's own U and V, and the gap and moments with them", "method": {"name": "linear response for U and V in r²SCAN, starting from the crystal as relaxed in r²SCAN", "program": "dft", "settings": {"element": "Cu"}, "run_in": "r²SCAN+U+V", "as_run": ["Linear response in the DFT code, in r²SCAN, gives this crystal no U. Cu has a full d shell, with every orbital at least 97% filled, and a full shell barely responds to a shift of its levels, so that a U from it would mean nothing."], "in_general": "U, the repulsion within a d shell, and V, that with the ligands' p shells, come from their occupations' response to shifted levels, self-consistently in r²SCAN, on the ground state's structure and magnetic order. A U belongs to its functional and orbitals, here the 2+ ions'. Gaps missed measured ones by 0.4 eV on average in chlorides, bromides and chalcogenides, and 1 in oxides. MnF₂'s is over 3 eV too narrow. The DFT code calculates the states, their responses and each U and V. Our own scripts take means, gaps and orbitals' shares from its outputs, and the middle of any V that it gives only as a range."}, "values": {"mean_U_by_linear_response_in_r²SCAN_in_eV": null, "mean_V_to_the_ligands_by_linear_response_in_r²SCAN_in_eV": null, "band_gap_by_r²SCAN+U+V_in_eV": null, "band_gap_by_r²SCAN+U_with_its_own_U_and_no_V_in_eV": null, "largest_moment_of_an_atom_by_r²SCAN+U+V_in_μB": null}, "structure": {"cell": {"a": 5.891, "c": 11.845}, "sites": [["Tl", "4a", 0, 0, 0], ["Cu", "4b", 0, 0, 0.5], ["Se", "8d", 0.2961, 0.25, 0.125]], "relaxed_in": "r²SCAN", "starting_structure": "a measured one from the Crystallography Open Database"}, "notes_on_the_results": {"notes": ["Linear response in the DFT code, in r²SCAN, gives this crystal no U. Cu has a full d shell, with every orbital at least 97% filled, and a full shell barely responds to a shift of its levels, so that a U from it would mean nothing."]}, "run_times": {"this_calculation": ["r²SCAN+U+V ground state (8 atoms, 3×3×3 k-mesh): 4 s on 16 vCPUs (AMD EPYC)."]}}